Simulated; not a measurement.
{"formula": "LaAsO3", "space_group": "R-3m", "property": "one free layer's structure and bands, and the energy to peel it off the crystal", "method": {"name": "r²SCAN+rVV10, with HSE06 for the gap that is marked so", "program": "dft", "known_error": "In our tests its exfoliation energies lay within the wide scatter of measurements for three crystals and 35% under the one measurement for a fourth, the gaps of 11 monolayers were on average a fifth narrower than tunnelling spectra give on a substrate (which itself narrows them), and the ionisation energies of three dichalcogenides were within 0.15 eV of the usual values on a substrate, so that with the narrow gaps their affinities came out 0.4 to 0.6 eV too large, while wide-gap BN's ionisation energy was 1.5 eV too small. Those tests were all without HSE06."}, "notes": ["The layer's values leave out spin–orbit coupling.", "The shortest contact between the crystal's layers is O–O.", "The layer was relaxed with about 14 Å of vacuum between its images, keeping its symmetry, and wasn't tested for distortions or unstable vibrations. Its cell is converged to about 0.3% by its stress, with any steps made between relaxations in fixed cells.", "The space group and the ground state are the bulk crystal's, as are the sizes of the errors in the later notes, though their warnings about the method hold for the layer too.", "The remaining notes are on the crystal's structure and ground state.", "The gap in r²SCAN+rVV10 is typically 20 to 30% too narrow, by our tests."], "caution": "Some of these results are doubtful; see the notes after them.", "values": {"exfoliation_energy_meV_per_Å2": 18.1, "exfoliation_energy_meV_per_atom": 63, "layer_band_gap_eV": 4.37, "layer_gap_is_direct": null, "layer_least_direct_gap_eV": 4.4, "layer_least_direct_gap_at": "Γ", "layer_band_gap_hse06_eV": 5.48, "layer_ionisation_energy_eV": 6.12, "layer_electron_affinity_eV": 1.75, "layer_magnetic_order": "none", "layer_thickness_between_outermost_nuclei_Å": 4.76, "layer_strain_when_freed_percent": 0.3, "layer_spacing_in_the_crystal_Å": 5.38, "shortest_contact_between_layers_Å": 3.32}, "structure": {"free_layer": {"layer_group_in_its_standard_setting": "p-3m1", "cell": {"a": 6.371, "b": 6.371, "gamma": 120.0}, "columns": ["element", "x", "y", "height_Å"], "atoms": [["La", 0.6667, 0.3333, -0.689], ["La", 0.3333, 0.6667, 0.689], ["As", 0.3333, 0.6667, -2.381], ["As", 0.6667, 0.3333, 2.381], ["O", 0.0611, 0.5306, -1.424], ["O", 0.4694, 0.5306, -1.424], ["O", 0.4694, 0.9389, -1.424], ["O", 0.5306, 0.0611, 1.424], ["O", 0.5306, 0.4694, 1.424], ["O", 0.9389, 0.4694, 1.424]], "relaxed_in": "r²SCAN+rVV10"}, "bulk_crystal": {"cell": {"a": 6.353, "c": 16.141}, "sites": [["La", "6c", 0, 0, 0.1259], ["As", "6c", 0, 0, 0.3156], ["O", "18h", 0.1363, 0.8637, 0.7446]], "relaxed_in": "r²SCAN+rVV10", "starting_structure": "a calculated one from the Alexandria database"}}, "ground_state": {"method": "r²SCAN+rVV10", "program": "dft", "energy_above_hull_meV_per_atom": 205, "magnetic_order": "none"}, "notes_on_the_results": {"notes": ["The layer's gap comes out indirect, with its valence top at a point 0.8 of the way from Γ to K and its conduction bottom at Γ, but by under 0.1 eV, too little for the method to settle.", "In HSE06, by the DFT code, at the same positions and without spin–orbit coupling, the layer's gap is 5.48 eV, direct or nearly so. The crystal's gap in HSE06 is 5.28 eV.", "The remaining notes are on the crystal's structure and ground state.", "The crystal lies 205 meV per atom above another structure of this formula, one from the Materials Project in space group P2_1/m."]}, "run_times": {"this_property": ["r²SCAN+rVV10 single point, 8 runs (10 atoms): from 4 s to 17 s (both of those: 80 k-points) on 4 vCPUs, summing to 70 s.", "r²SCAN+rVV10 relaxation in a fixed cell, 3 runs (10 atoms, 16 k-points, cell with vacuum, 5 steps): 10 to 20 s each on 4 vCPUs, summing to 43 s.", "r²SCAN+rVV10 single point with band energies (10 atoms, 16 k-points, bands at 33 k-points, cell with vacuum): 12 s on 16 vCPUs (Intel Xeon).", "r²SCAN+rVV10 single point with band energies (10 atoms, 16 k-points, bands at 17 k-points, cell with vacuum): 10 s on 4 vCPUs (AMD EPYC).", "HSE06 single point with band energies, 2 runs (10 atoms): 15 s (3×3×3 k-mesh, bands at 3 k-points) and 31 s (9 k-points, bands at 2 k-points, cell with vacuum) on 16 vCPUs (Intel Xeon).", "Together these used 24 vCPU-minutes."]}}